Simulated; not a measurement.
{"formula": "HfSiAs", "space_group": "P4/nmm", "property": "optical response and colour of a metal", "method": {"name": "r²SCAN", "program": "dft", "known_error": "In our tests on 21 metals, its reflectance near 633 nm missed the measured one by 4 percentage points in the median, but by 19 to 28 in copper, TiN and AuAl₂, and in an earlier test by 38 in VN."}, "notes": ["The spectrum is that of independent particles, without local fields or spin–orbit coupling. The free electrons' damping isn't calculated, but taken as 0.1 eV. The transitions between bands are smeared by 0.1 eV, and their lifetimes, which would smooth peaks and dips, are left out.", "A reflectance is a flat surface's at normal incidence, and the colour is that of its mirror reflection in daylight. They and ε are means over polarisations. The film is free-standing and has that mean ε, and the sunlight is AM1.5G. The sphere is far smaller than the wavelength, and a value for a range is a mean over photon energy. The dip is the lowest clear local minimum from 390 to 750 nm, and its place is only rough.", "The lowest plasmon is taken as the first energy at which ε₁ rises through zero with an ε₂ under 2, or under 5 if that zero is sharp. The strongest peak of energy loss can lie far higher. Over 8 eV ε₁ often grazes zero, so the plasmon can be many eV wide, and another zero could have counted. Its energy hasn't been tested against measurement."], "structure": {"origin_choice": 2, "cell": {"a": 3.585, "c": 8.246}, "sites": [["Hf", "2c", 0.25, 0.25, 0.2637], ["Si", "2a", 0.75, 0.25, 0], ["As", "2c", 0.25, 0.25, 0.616]], "relaxed_in": "r²SCAN", "starting_structure": "a calculated one, made by putting other elements into a structure from the Materials Project or the Crystallography Open Database and relaxing it with the learned potential PET-OMat"}, "values": {"unscreened_plasma_energy_of_free_electrons_eV": 5.19, "least_unscreened_plasma_energy_over_polarisations_eV": 2.67, "polarisation_of_plasmon_and_onset": "across c", "lowest_plasmon_eV": 19.61, "interband_onset_eV": null, "reflectance_percent": {"450 nm": 49, "550 nm": 43, "633 nm": 41, "650 nm": 41}, "permittivity_at_633_nm": {"ε1": 8.4, "ε2": 13}, "dip_in_reflectance": {"wavelength_nm": 600, "reflectance_percent": 40}, "interband_ε2": {"0.5 eV": 25, "0.75 eV": 17, "1 eV": 17, "1.25 eV": 14, "1.5 eV": 11, "2 eV": 12, "3 eV": 18, "5 eV": 15}, "colour_CIELAB": {"L*": 72, "a*": -2, "b*": -6, "C*": 7}, "sunlight_absorbed_by_an_opaque_piece_percent": 48, "daylight_through_a_10_nm_film_percent": 29, "width_of_hyperbolic_range_eV": 0.0, "absorption_of_a_small_sphere_in_water_um2_per_um3": {"400 to 700 nm": 10, "700 to 1350 nm": 7.2}, "mean_interband_ε2_from_800_to_2500_nm": 16}, "ground_state": {"method": "r²SCAN", "program": "dft", "energy_above_hull_meV_per_atom": 21, "magnetic_order": "none"}, "notes_on_the_results": {"notes": ["The free electrons' plasma energy is 5.19 eV (6.1 across c and 2.7 along c). The plasmon is given for light polarised across c, where the crystal conducts best. That polarisation's ε₁ first rises through zero at 1.60 eV, but with an ε₂ of 11 that is too damped to count as a plasmon. The lowest zero that is sharp, or has little loss, is the plasmon at 19.61 eV.", "Up to 8 eV, the mean ε₂ of the transitions between bands has local peaks of 26 at 0.5 eV and 19 at 2.7 eV. For light polarised across c, the ε₂ of the transitions between bands is already over 1 at 0.3 eV, the lowest energy that is looked at, so no onset is given. A clear window, in which it stays under 1 just above the plasmon, is looked for only where the plasmon lies under 5 eV.", "At 633 nm, depending on the polarisation, it reflects 40% across c and 43% along c, a contrast of 3 points.", "Between 0.5 and 5 eV, a small sphere of it in water absorbs with its most prominent peak at 1.55 eV, where its cross-section for each volume is 11 μm² per μm³ and ε is −1.4 + 11i for the polarisation that absorbs most. By 5 eV that cross-section has risen further, to 32. The sphere's plasmon needs ε₁ near −3.5 and a small ε₂.", "From 0.45 eV to 1.59 eV, ε₁ is negative for one polarisation and positive for another, and that is the widest of several such stretches. But to count as hyperbolic it has to be larger in size than ε₂ in both, and no such range is 0.05 eV wide. Within that stretch it comes nearest at 0.99 eV, where ε is −19 + 23i across c and 12 + 14i along c."]}, "run_times": {"this_property": ["r²SCAN single point with independent-particle optics (6 atoms, 576 k-points, 42 empty bands, k·p interpolation between the k-points): 4.2 min on 4 vCPUs (Intel Xeon 6975P-C)."]}}